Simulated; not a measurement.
{"formula": "La2Ti2O7", "space_group": "P2_1", "property": "the gap in a hybrid whose exact exchange follows the crystal's screening at every distance", "method": {"name": "a range-separated dielectric-dependent hybrid, starting from the crystal as relaxed in r²SCAN", "program": "dft", "run_in": "DD-RSH-CAM with spin–orbit coupling", "in_general": "DD-RSH-CAM (Chen et al., 2018, Phys. Rev. Materials 2, 073803) has full exact exchange at short range, and at long range a share 1/ε∞, by r²SCAN. Elements beyond Ni bring spin–orbit coupling, except beside some lanthanides. Zero-point motion is omitted. On 37 semiconductors without O or Cu, at measured cells, its mean error was 0.16 eV, and plain HSE06's 0.22. Many oxides' gaps are 0.5 to 1 eV too wide. The DFT code gives the permittivity, the screening and the levels. Our own scripts fit the range, and find the band edges, taking levels between the k-mesh's points from a like hybrid of shorter range.", "caveats": ["Where a band edge is made of d levels whose shell isn't full, DD-RSH-CAM's gap can be far too wide: by 1 to 3 eV in the monoxides from MnO to NiO (Liu et al., 2020, J. Phys.: Condens. Matter 32, 015502). In our tests it is 0.7 eV too wide in TiO₂, whose shell is empty, and in LiCoO₂, whose cobalt has no moment, it is 6.5 eV where HSE06 gives 4.2."]}, "notes": ["The DFT code calculated the crystal as relaxed in r²SCAN, with no atom moved, and made its orbitals self-consistent in the dielectric-dependent hybrid DD-RSH-CAM. Here its share of exact exchange falls from 100% at short range to 19.4% at long range, and the rest is PBE's. The share is half way down when two electrons are 0.34 Å apart.", "Where a band edge is made of d levels whose shell isn't full, DD-RSH-CAM's gap can be far too wide: by 1 to 3 eV in the monoxides from MnO to NiO (Liu et al., 2020, J. Phys.: Condens. Matter 32, 015502). In our tests it is 0.7 eV too wide in TiO₂, whose shell is empty, and in LiCoO₂, whose cobalt has no moment, it is 6.5 eV where HSE06 gives 4.2."], "structure": {"cell": {"a": 7.784, "b": 5.564, "c": 13.078, "beta": 98.57}, "sites": [["La", "2a", 0.1474, 0, 0.0819], ["La", "2a", 0.2267, 0.5906, 0.4026], ["La", "2a", 0.2792, 0.0963, 0.6148], ["La", "2a", 0.3505, 0.5429, 0.8894], ["Ti", "2a", 0.0318, 0.5845, 0.6193], ["Ti", "2a", 0.0775, 0.0533, 0.8225], ["Ti", "2a", 0.4168, 0.5491, 0.1741], ["Ti", "2a", 0.4726, 0.0858, 0.379], ["O", "2a", 0.0334, 0.3308, 0.5178], ["O", "2a", 0.0297, 0.8959, 0.686], ["O", "2a", 0.0864, 0.7929, 0.9076], ["O", "2a", 0.1033, 0.3861, 0.7266], ["O", "2a", 0.1216, 0.2734, 0.9303], ["O", "2a", 0.1741, 0.6319, 0.1952], ["O", "2a", 0.2233, 0.0508, 0.3924], ["O", "2a", 0.2733, 0.6612, 0.5932], ["O", "2a", 0.3274, 0.0217, 0.8084], ["O", "2a", 0.3834, 0.2782, 0.1028], ["O", "2a", 0.4033, 0.7633, 0.0611], ["O", "2a", 0.4381, 0.4001, 0.3154], ["O", "2a", 0.476, 0.3302, 0.5197], ["O", "2a", 0.4897, 0.8919, 0.2704]], "relaxed_in": "r²SCAN", "starting_structure": "a measured one from the Crystallography Open Database"}, "values": {"band_gap_by_DD-RSH-CAM_in_eV": 5.6, "excess_of_the_least_direct_gap_over_the_band_gap_by_DD-RSH-CAM_in_eV": 0, "electronic_permittivity_by_r²SCAN": 5.17, "inverse_range_of_the_screening_in_Å⁻¹": 1.41}, "notes_on_the_results": {"notes": ["The share at long range is the inverse of the electronic permittivity, which by perturbation theory in r²SCAN is 5.17, the mean of the principal values 4.87, 5.27 and 5.36.", "The inverse range, μ = 1.41 Å⁻¹, is fitted to the screening, as calculated at 1272 wavevectors in the random-phase approximation on r²SCAN's bands.", "Band gap in DD-RSH-CAM, with spin–orbit coupling: 5.60 eV, direct, at Γ. Without the coupling the band gap is 5.61 eV. The change that the coupling makes was found on a coarser k-mesh."]}, "run_times": {"this_calculation": ["r²SCAN DFPT permittivity and Born charges with their ground state (44 atoms, 18 k-points, further k-points of its own for the field's response): 51 s on 16 vCPUs (AMD EPYC).", "RPA@r²SCAN dielectric matrix at one q-point with its ground state (44 atoms, 2 k-points, 2,336 empty bands, 100 eV screening cutoff): 2.1 min on 16 vCPUs (Intel Xeon).", "DD-RSH-CAM single point, 2 runs (44 atoms): 3.9 min (12 k-points) and 4.7 min (9 k-points) on 16 vCPUs.", "DD-RSH-CAM's screened stand-in single point with band energies, 2 runs (44 atoms): 7.2 min (9 k-points, bands at 8 k-points) and 8.2 min (12 k-points, bands at 7 k-points) on 16 vCPUs (AMD EPYC).", "r²SCAN+SOC single point with band energies (44 atoms, 12 k-points, with a search for the band edges over many further k-points): 65 s on 16 vCPUs (AMD EPYC).", "DD-RSH-CAM+SOC single point (44 atoms, 9 k-points): 20 min on 32 vCPUs (AMD EPYC).", "DD-RSH-CAM's screened stand-in+SOC single point with band energies (44 atoms, 9 k-points, bands at 1 k-point): 68 min on 8 vCPUs (Intel Xeon).", "Together these used 27 vCPU-hours."]}}